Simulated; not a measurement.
{"formula": "Ge3Ir2S3", "space_group": "R-3", "property": "dielectric response", "method": {"name": "r²SCAN perturbation theory, at 0 K", "program": "dft", "known_error": "In our tests against measurements, in r²SCAN, electronic permittivities over 5, in transition metals' compounds, were typically 16% too high (12 crystals), and static ones under 20 in those compounds were 13% off (10, mostly measured at room temperature)."}, "notes": ["In our tests on crystals that have gaps under 1.5 eV and no Pb or Bi, the electronic permittivity was up to 40% off.", "The indices and the reflectance, at normal incidence, hold well below the gap and above the vibrations, and the polarisability is by Clausius and Mossotti's relation. A single permittivity is a mean over directions, and the single index and the reflectance follow from the mean electronic permittivity. The principal indices are listed lowest first, and the birefringence is their spread.", "Tensors have x along a and y in the plane of a and b, and a Born tensor is that of the atom at its site's listed position, with a row for each direction of the field. An element's sites are numbered in the structure's order.", "The listed frequencies are harmonic, at Γ and transverse, with each degenerate set given once. Stability away from Γ wasn't calculated.", "The values leave out spin–orbit coupling.", "The remaining notes are on the crystal's structure and ground state.", "The gap in r²SCAN is typically 20 to 30% too narrow, by our tests."], "caution": "Some of these results are doubtful; see the notes after them.", "structure": {"cell": {"a": 11.768, "c": 14.482}, "sites": [["Ge", "18f", 0.0168, 0.1781, 0.3399], ["Ge", "18f", 0.0588, 0.6, 0.6027], ["Ir", "6c", 0, 0, 0.2482], ["Ir", "18f", 0.0004, 0.4987, 0.7528], ["S", "18f", 0.0251, 0.1881, 0.8348], ["S", "18f", 0.0508, 0.596, 0.0958]], "relaxed_in": "r²SCAN", "starting_structure": "a calculated one from the Open Quantum Materials Database"}, "values": {"static_permittivity": 16.9, "electronic_permittivity": 12.0, "ionic_permittivity": 4.84, "refractive_index": 3.47, "principal_refractive_indices": [3.454, 3.478, 3.478], "birefringence": 0.024, "reflectance_below_the_gap": 0.305, "electronic_polarisability_Å3_per_formula_unit": 27.2, "static_permittivity_tensor": [[17.0, 0, 0], [0, 17.0, 0], [0, 0, 16.6]], "electronic_permittivity_tensor": [[12.1, 0, 0], [0, 12.1, 0], [0, 0, 11.9]], "born_charges_e": [{"site": "Ge1", "mean": 3.18, "tensor": [[3.1, 0.57, 0.21], [0.56, 3.5, 0.07], [0.38, -0.15, 2.94]]}, {"site": "Ge2", "mean": 3.18, "tensor": [[3.06, -0.08, -0.12], [-0.11, 3.01, 0.59], [-0.18, 0.75, 3.47]]}, {"site": "Ir1", "mean": -3.67, "tensor": [[-3.6, 0.15, 0], [-0.15, -3.6, 0], [0, 0, -3.8]]}, {"site": "Ir2", "mean": -3.57, "tensor": [[-3.42, 0.12, 0.06], [0.13, -3.53, -0.12], [0.24, -0.23, -3.75]]}, {"site": "S1", "mean": -0.78, "tensor": [[-0.9, 0.22, 0.27], [0.35, -0.64, -0.14], [0.07, 0.2, -0.81]]}, {"site": "S2", "mean": -0.79, "tensor": [[-0.78, -0.06, -0.14], [-0.06, -1.01, 0.57], [-0.04, -0.03, -0.58]]}], "infrared_active_frequencies_cm-1": [120, 121, 124, 129, 140, 141, 154, 154, 166, 168, 185, 189, 206, 208, 254, 259, 272, 276, 278, 291, 293, 297, 322, 339, 346, 346, 356, 362, 364, 384], "permittivity_that_each_adds": [0.15, 0.04, 0.2, 0.0, 0.09, 0.0, 0.79, 0.07, 0.09, 0.09, 0.08, 0.07, 1.37, 0.85, 0.02, 0.06, 0.07, 0.03, 0.28, 0.0, 0.13, 0.0, 0.21, 0.0, 0.01, 0.05, 0.01, 0.01, 0.01, 0.03], "other_optical_frequencies_cm-1": [84, 85, 104, 104, 121, 124, 131, 151, 153, 159, 161, 178, 207, 218, 221, 222, 252, 266, 269, 277, 278, 285, 295, 302, 322, 329, 343, 351, 358, 365, 369, 372], "highest_polar_longitudinal_frequency_cm-1": 386}, "ground_state": {"method": "r²SCAN", "program": "dft", "energy_above_hull_meV_per_atom": 0, "magnetic_order": "none"}, "notes_on_the_results": {"notes": ["The k-mesh may be coarse for the vibrations. It wasn't refined further, since a small error in their forces would change the static permittivity by under 4%.", "The least direct gap is only 1.37 eV in r²SCAN, whose gaps are usually too narrow, so the electronic permittivity and the figures that grow with it may be too large. In our tests r²SCAN's ε∞ was 7% above measurement in GaAs, but 29% in Cu₂O, whose band edge has d states.", "Of the 4.84 that the ions add to the mean permittivity, 1.37 comes from the vibration at 206 cm⁻¹ (kinetic energy 55% Ge and 38% Ir), 0.85 from that at 208 cm⁻¹ (60% Ge and 33% Ir) and 0.79 from that at 154 cm⁻¹ (71% Ge and 20% Ir). The lowest vibration that adds 0.1 or more is at 120 cm⁻¹ (55% Ge and 43% Ir), and adds 0.15. The polar vibrations' mean frequency, weighted by what each adds and taken over inverse squares, is 185 cm⁻¹.", "The lowest optical vibration's kinetic energy is 56% Ir and 38% Ge, and the highest one's 76% S and 24% Ge.", "The structure's symmetry forbids piezoelectricity."]}, "run_times": {"this_property": ["r²SCAN DFPT Γ-point phonons, permittivity and Born charges with their ground state (32 atoms, 54 k-points, further k-points of its own for the field's response): 12 s on one H100 GPU."]}}